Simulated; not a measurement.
{"formula": "SiO2", "space_group": "C2/c", "property": "effective masses", "method": {"name": "r²SCAN without spin–orbit coupling or phonons, as the bare bands' conductivity masses, averaged over each edge's carriers at 300 K", "program": "The DFT code and BoltzTraP2 26.3.1", "known_error": "We have no test on bands as narrow as its holes', whose masses depend strongly on the functional, and whose real carriers often hop as small polarons, while in our tests the electrons' masses of 12 semiconductors were 8% off HSE06's."}, "notes": ["A carrier's mass is the harmonic mean over directions.", "The distance to the next band is the least at one k-point, among the states within 0.1 eV of the edge.", "The remaining notes are on the crystal's structure and ground state.", "A crystal with this formula and space group has been made, but this one began from another, predicted structure, and needn't have the same arrangement of atoms.", "The gap in r²SCAN is typically 20 to 30% too narrow, by our tests."], "caution": "The crystal's structure or ground state is in some doubt; see the notes after the results.", "structure": {"cell": {"a": 8.9, "b": 4.856, "c": 8.703, "beta": 112.85}, "sites": [["Si", "8f", 0.1877, 0.1343, 0.8132], ["O", "4c", 0.25, 0.25, 0], ["O", "4e", 0, 0.962, 0.25], ["O", "8f", 0.2028, 0.3708, 0.6894]], "relaxed_in": "r²SCAN", "starting_structure": "a calculated one from the Alexandria database"}, "values": {"electron_mass_mₑ": 0.55, "electron_masses_by_direction_mₑ": {"at 4° from [10−1]": 0.54, "across that direction": 0.55}, "electron_density_of_states_mass_mₑ": 0.54, "effective_density_of_conduction_states_at_300_K_per_cm3": 1e+19, "conduction_bottom_at": "Γ", "distance_to_the_next_conduction_band_eV": 2.25, "hole_mass_mₑ": 4.1, "hole_masses_by_direction_mₑ": {"along b": 3.2, "at 18° from a": 3.2, "at 18° from the normal to the ab plane": 9.4}, "hole_density_of_states_mass_mₑ": 5.9, "effective_density_of_valence_states_at_300_K_per_cm3": 3.6e+20, "valence_top_at": "Γ", "distance_to_the_next_valence_band_eV": 0.0}, "measured": ["Measured on SiO2 (amorphous): electron mass 0.5 m_e (film, tunnelling effective mass, thermally grown thin oxide, Fowler-Nordheim tunnelling)."], "ground_state": {"method": "r²SCAN", "program": "dft", "energy_above_hull_meV_per_atom": 9, "magnetic_order": "none"}, "notes_on_the_results": {"notes": ["The remaining notes are on the crystal's structure and ground state.", "The crystal lies 9 meV per atom above another structure of this formula, a measured one (COD 9005017) in space group P3_221."]}, "run_times": {"this_property": ["r²SCAN single point with band energies (12 atoms, 64 k-points, bands at 82 k-points): 13 s on 4 vCPUs (AMD EPYC).", "r²SCAN single point with band energies, 4 runs (12 atoms, 64 k-points): from 6 s (bands at 188 k-points) to 10 s (bands at 287 k-points) on 16 vCPUs (AMD EPYC), summing to 32 s.", "BoltzTraP2, band interpolation and Boltzmann transport (12 atoms, 5 bands, 533 irreducible k-points): 9 s on 4 vCPUs (AMD EPYC).", "Together these used 10 vCPU-minutes."]}}